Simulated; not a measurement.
{"formula": "BaBr2F8", "space_group": "I-4", "property": "refractive index and optical absorption", "method": {"name": "r²SCAN by independent particles, moved to HSE06's gap, without excitons, local fields, phonons or spin–orbit coupling", "program": "dft", "known_error": "In our tests on 54 crystals with direct gaps over 1.2 eV, it missed the refractive index measured below the gap by 3% on average, while Abbe numbers were about a quarter too high, and absorption near the edge was often only half the measured."}, "notes": ["Local fields, which are strong in a molecule or a molecular ion, would lower the index most along its bonds, and can halve the birefringence.", "The onsets rest on HSE06's gap, which is too narrow in such halides, and leave out excitons, which lower a real edge and so take back part of that error. In our tests on five, that gap lay from 1.5 eV under the measured edge of absorption to 0.3 above it.", "Coordinates of k are in the reciprocal axes of the conventional cell.", "The remaining notes are on the crystal's structure and ground state.", "The gap of a halide in r²SCAN is typically 25 to 35% too narrow, by our tests."], "values": {"refractive_index_at_long_wavelengths": 1.67, "electronic_permittivity": 2.8, "refractive_index_at_589_nm": 1.7, "refractive_index_at_589_nm_by_polarisation": {"across c": 1.76, "along c": 1.58}, "birefringence_at_long_wavelengths": 0.167, "birefringence_at_589_nm": 0.18, "abbe_number": 35, "onset_of_direct_absorption_at_1_per_μm_eV": 5.31, "onset_above_band_gap_eV": 0.08, "onset_of_direct_absorption_at_10_per_μm_eV": 6.62, "direct_absorption_at_589_nm_per_μm": 0, "efficiency_of_an_ideal_solar_cell_0.5_μm_thick_by_direct_absorption_percent": 0.0}, "structure": {"cell": {"a": 9.672, "c": 8.022}, "sites": [["Ba", "2a", 0, 0, 0], ["Ba", "2c", 0, 0.5, 0.25], ["Br", "8g", 0.1576, 0.2233, 0.6348], ["F", "8g", 0.0161, 0.8207, 0.7309], ["F", "8g", 0.0592, 0.775, 0.2519], ["F", "8g", 0.0848, 0.382, 0.5318], ["F", "8g", 0.1601, 0.2456, 0.0435]], "relaxed_in": "r²SCAN", "starting_structure": "a calculated one from the Materials Project"}, "ground_state": {"method": "r²SCAN", "program": "dft", "energy_above_hull_meV_per_atom": 0, "magnetic_order": "none"}, "notes_on_the_results": {"notes": ["Every transition is moved up by 1.33 eV, which makes the least direct gap 5.24 eV, as in HSE06. That is also its band gap, to within 0.02 eV.", "The transition across r²SCAN's least direct gap, at a point near k = (0, 0, 0.83), is forbidden or nearly so: its Kane energy 2|p|²/m is under 0.01 eV. The first transition at that point whose mean Kane energy is 1 eV or more lies 1.41 eV higher.", "The polarisations' onsets lie close together: their spread, from where one reaches 1 per μm to where all do, is 0.01 eV.", "Up to 12 eV, the mean ε₂, smoothed, has peaks of 0.23 at 5.8 eV, 8.6 at 7.1 eV and 5.5 at 9.2 eV."]}, "run_times": {"this_property": ["HSE06 single point with band energies (22 atoms, 3×3×3 k-mesh, bands at 9 k-points): 55 s on 16 vCPUs (AMD EPYC).", "r²SCAN single point with independent-particle optics, 2 runs (22 atoms, 45 k-points): 34 s (1 k-point for the optics, 52 empty bands) and 16 min (86 empty bands) on 4 vCPUs (AMD EPYC).", "Together these used 82 vCPU-minutes."]}}